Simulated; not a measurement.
{"formula": "CaMn3Ga4O12", "space_group": "Im-3", "property": "magnetic moments under pressure", "method": {"name": "r²SCAN+U (U = 1.7 eV on Mn), from cells of slightly less and more volume with the shape and atoms relaxed, at 0 K", "program": "dft", "known_error": "In our tests of r²SCAN on three strongly magnetic metals, the net moment's fall with pressure was within 12% of the measured one in two of them, but three times too small in YFe₂, and in 29 crystals whose d ln m/d ln V was 1 or more, another meta-GGA found no magnetic order in half, and typically differed by a factor of two in the rest."}, "notes": ["The remaining notes are on the crystal's structure and ground state.", "r²SCAN+U can choose the wrong magnetic order, or give one to a crystal that really has none."], "caution": "The crystal's structure or ground state is in some doubt; see the notes after the results.", "structure": {"cell": {"a": 7.363}, "sites": [["Ca", "2a", 0, 0, 0], ["Mn", "6b", 0, 0.5, 0.5], ["Ga", "8c", 0.25, 0.25, 0.25], ["O", "24g", 0, 0.1775, 0.3114]], "relaxed_in": "r²SCAN+U (U = 1.7 eV on Mn)", "starting_structure": "a calculated one from the Alexandria database"}, "values": {"log_moment_slope_with_log_volume": 0.44, "hydrostatic_bulk_modulus_GPa": 205}, "ground_state": {"method": "r²SCAN+U", "program": "dft", "energy_above_hull_meV_per_atom": 97, "magnetic_order": "ferromagnetic"}, "notes_on_the_results": {"notes": ["With 2% less and more volume (steps of 0.02 in ln V), and the shape and atoms relaxed, in the same magnetic order, the pressure changes by +4.30 and −3.92 GPa, which is a bulk modulus of 205 GPa.", "The integral of the spin density's size, which is 0.64 μB per atom, changes by −0.87% when squeezed and by +0.89% when stretched, so d ln m/d ln V is 0.44. The net moment doesn't change.", "The remaining notes are on the crystal's structure and ground state.", "The ground state's Fermi level lies about 0.2 eV below a gap of about 2.7 eV, with 1 hole between them for every 20 atoms. A functional without exact exchange, or a high symmetry, can spread out a carrier that the real crystal traps.", "The crystal comes out as a metal with its U, which suits insulators: a U favours moments, and an order of charges or orbitals that would open a gap can be missed."]}, "run_times": {"this_property": ["r²SCAN+U relaxation in a fixed cell, 3 runs (20 atoms, 8×8×8 k-mesh, spin-polarised): from 21 s to 31 s (both of those: 3 steps) on 16 vCPUs (Intel Xeon), summing to 74 s."]}}